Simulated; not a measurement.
{"formula": "K2BeSnS4", "space_group": "I-4", "property": "orbital make-up of the electronic states", "method": {"name": "r²SCAN+rVV10, with Löwdin's projections of the states", "program": "our DFT code", "known_error": "In our tests on 61 crystals, our DFT code and VASP agreed within 0.05 eV on a centre and 1 point on a share nine times in ten, but another choice of orbitals often changes a share by 10 to 60% of itself, and typically moves a centre by 0.1 eV, or by 0.3 for an early metal's d and 0.7 for a metal's p."}, "notes": ["Our DFT code projects the states on free atoms' orbitals, made orthogonal by Löwdin's method, and our own script averages over energy, so counts and shares are approximate.", "A shell's centre is the mean energy of the middle 80% of its filled states, over all its element's atoms, and its marks are the means around their 10% and 90% points. Its count includes its share of the bonds, so a formally empty shell has one too.", "Energies are from the valence-band top, and states are counted down to −17 eV. A shell may have gaps between its marks, so its centre is a mean and needn't be a level. Weight in a distant band can pull a mark far out, and the centre too.", "The shares of the highest filled and the lowest empty state are means over any states that are degenerate with them. Those within 0.3 eV can differ, since a flatter band nearby can outweigh that state.", "The rest of the states lies in shells that aren't named, such as most elements' outer s, or in no orbital, as between the atoms. At the lowest empty state it is so large that the named shells are a poor description. Most metals' empty p shells aren't projected on, so their neighbours' counts and shares take in part of that weight.", "These states are calculated without spin–orbit coupling, which would split Sn 5p.", "The remaining notes are on the crystal's structure and ground state.", "The gap in r²SCAN+rVV10 is typically 20 to 30% too narrow, by our tests."], "values": {"filled_shells": {"K 3p": {"electrons_per_atom": 6.0, "centre_eV": -12.8, "lower_mark_eV": -13.1, "upper_mark_eV": -12.3}, "Sn 5s": {"electrons_per_atom": 1.2, "centre_eV": -7.86, "lower_mark_eV": -13.0, "upper_mark_eV": -4.7}, "Sn 5p": {"electrons_per_atom": 2.0, "centre_eV": null, "lower_mark_eV": null, "upper_mark_eV": -1.4}, "S 3p": {"electrons_per_atom": 4.8, "centre_eV": -1.76, "lower_mark_eV": -4.4, "upper_mark_eV": -0.6}}, "shares_within_0.3_eV_of_the_valence_band_top_percent": {"S 3p": 95, "Sn 5p": 1, "the rest": 4}, "shares_within_0.3_eV_of_the_conduction_band_bottom_percent": {"S 3p": 48, "Sn 5s": 32, "Sn 5p": 1, "the rest": 20}, "shares_of_the_highest_filled_state_percent": {"S 3p": 98, "the rest": 2}, "shares_of_the_lowest_empty_state_percent": {"S 3p": 35, "Sn 5s": 19, "the rest": 45}}, "structure": {"cell": {"a": 6.884, "c": 8.227}, "sites": [["K", "2a", 0, 0, 0], ["K", "2c", 0, 0.5, 0.25], ["Be", "2b", 0, 0, 0.5], ["Sn", "2d", 0, 0.5, 0.75], ["S", "8g", 0.1538, 0.2351, 0.6081]], "relaxed_in": "r²SCAN+rVV10", "starting_structure": "a calculated one from the Alexandria database"}, "ground_state": {"method": "r²SCAN+rVV10", "program": "our DFT code", "energy_above_hull_meV_per_atom": 28, "magnetic_order": "none"}, "notes_on_the_results": {"notes": ["Part of Sn 5p lies far down, among the s bands, which pull its lower mark down to −12.0 eV, and can pull its centre too, which comes out at −5.01 eV, so neither is given as a value.", "The highest energy at which K 3p holds most of the states is −12.39 eV, with no empty range between that and the next filled states."]}, "run_times": {"this_property": ["Our DFT code, r²SCAN+rVV10 single point with density of states (8 atoms, 5×5×5 k-mesh, 12×12×12 k-mesh for the density of states): 27 s on 16 vCPUs (Intel Xeon)."]}}